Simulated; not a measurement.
{"formula": "BaCuCrTe3", "space_group": "P2_1/m", "property": "phonon spectrum", "method": {"name": "harmonic phonons by finite displacements in r²SCAN+rVV10", "program": "The DFT code for the forces and phonopy 4.13 for the interpolation, with our own scripts for the force constants and sums", "known_error": "In our tests of r²SCAN on magnetic insulators, mostly with a U, the highest optical frequency at Γ, without any longitudinal shift, was typically 1% from the measured one and at worst 35% (17 crystals), and the entropy, which lacks the spins' part, up to 22% too low (4)."}, "notes": ["The force constants are from frozen waves at 8 distinct wavevectors, on a superlattice that is at least 8 Å across. The softest waves were calculated again with more k-points.", "The band gap in r²SCAN+rVV10 is too small for Born charges, so the LO–TO splitting is left out near Γ, and the top of each band of modes may be too low. So may the highest frequency, and any gap between the bands may be too wide or not be real.", "On a superlattice under 10 Å across the displacements may be off by 5% or more, since it has few of the long waves on which they rest.", "The sums over the modes are given whether or not the crystal survives to each temperature, and leave out anharmonicity, thermal expansion and the spins' part.", "An instability between the calculated wavevectors could be missed, as could a weak one to a uniform strain.", "The Debye temperature is that of a Debye spectrum with the same mean frequency, and can lie far from the usual one, which rests on the sound waves.", "The dispersion's lines are in the reciprocal axes of the conventional cell, and run from Γ up to the wave that doubles the primitive cell. A point with * is interpolated, which is least sure for the lowest branches, and can make a real mode imaginary. On a superlattice under 10 Å across, a low mode with * can be off by half or more, as one was in our test of HfVGe. Without the LO–TO splitting, its longitudinal modes may be too low at ζ = 0, and any interpolated point is less sure.", "Wavevectors q are in the reciprocal axes of the conventional cell.", "The values leave out spin–orbit coupling.", "The remaining notes are on the crystal's structure and ground state.", "The ground state's band edges weren't searched for again with spin–orbit coupling, so its gap with that may be too wide. The ground state's two gaps alone don't show whether spin–orbit coupling has inverted the bands.", "r²SCAN+rVV10 can choose the wrong magnetic order, or give one to a crystal that really has none."], "caution": "Some of these results are doubtful; see the notes after them.", "structure": {"cell": {"a": 8.622, "b": 4.24, "c": 9.61, "beta": 105.93}, "sites": [["Ba", "2e", 0.1991, 0.25, 0.2606], ["Cu", "2e", 0.0665, 0.25, 0.5759], ["Cr", "2e", 0.6689, 0.25, 0.1496], ["Te", "2e", 0.1242, 0.25, 0.8657], ["Te", "2e", 0.5417, 0.25, 0.8551], ["Te", "2e", 0.7553, 0.25, 0.449]], "relaxed_in": "r²SCAN+rVV10", "starting_structure": "a calculated one from the Alexandria database"}, "values": {"has_imaginary_modes": false, "highest_frequency_cm-1": 228, "optical_frequencies_at_gamma_cm-1": [34, 44, 55, 58, 61, 68, 79, 83, 86, 93, 94, 97, 97, 108, 110, 112, 116, 117, 117, 121, 123, 133, 133, 136, 153, 153, 164, 194, 199, 209, 212, 223, 226], "frequencies_at_zone_boundary_cm-1": {"q = (1/2, 0, 1/2)": [16, 39, 42, 50, 57, 58, 62, 64, 67, 72, 76, 83, 83, 87, 89, 95, 105, 114, 115, 117, 118, 118, 120, 123, 134, 138, 140, 153, 153, 166, 194, 200, 209, 213, 226, 228], "q = (0, 0, 1/2)": [22, 27, 34, 36, 47, 55, 58, 62, 68, 72, 80, 82, 93, 94, 96, 97, 109, 110, 112, 117, 117, 120, 122, 124, 127, 134, 139, 153, 154, 165, 195, 198, 212, 212, 227, 227], "q = (1/2, 0, 0)": [27, 34, 39, 42, 50, 56, 61, 66, 72, 73, 77, 80, 80, 80, 95, 95, 106, 116, 117, 117, 119, 120, 120, 122, 130, 137, 138, 153, 154, 167, 194, 200, 212, 216, 222, 225], "q = (0, 1/2, 1/2)": [46, 46, 59, 59, 71, 71, 76, 76, 80, 80, 93, 93, 99, 99, 105, 105, 108, 108, 111, 111, 119, 119, 127, 127, 133, 133, 140, 140, 167, 167, 195, 195, 207, 207, 225, 225], "q = (0, 1/2, 0)": [47, 47, 60, 60, 69, 69, 76, 76, 83, 83, 89, 89, 98, 98, 104, 104, 108, 108, 117, 117, 119, 119, 122, 122, 136, 136, 140, 140, 167, 167, 195, 195, 207, 207, 224, 224], "q = (1/2, 1/2, 1/2)": [52, 52, 61, 61, 69, 69, 73, 73, 83, 83, 91, 91, 97, 97, 99, 99, 110, 110, 117, 117, 120, 120, 128, 128, 134, 134, 140, 140, 167, 167, 195, 195, 207, 207, 224, 224], "q = (1/2, 1/2, 0)": [53, 53, 62, 62, 69, 69, 75, 75, 78, 78, 89, 89, 98, 98, 100, 100, 109, 109, 116, 116, 120, 120, 127, 127, 136, 136, 141, 141, 167, 167, 195, 195, 207, 207, 223, 223]}, "dispersion_cm-1": {"(ζ, 0, 0)": {"ζ = 0": [0, 0, 0, 34, 44, 55, 58, 61, 68, 79, 83, 86, 93, 94, 97, 97, 108, 110, 112, 116, 117, 117, 121, 123, 133, 133, 136, 153, 153, 164, 194, 199, 209, 211, 223, 226], "ζ = 1/4*": [18, 24, 26, 37, 52, 55, 59, 61, 70, 76, 80, 83, 84, 90, 95, 97, 108, 113, 115, 117, 118, 118, 121, 122, 131, 135, 137, 153, 154, 165, 194, 199, 210, 214, 223, 225], "ζ = 1/2": [27, 34, 39, 42, 50, 56, 61, 66, 72, 73, 77, 80, 80, 80, 95, 95, 106, 116, 117, 117, 119, 120, 120, 122, 130, 137, 138, 153, 154, 167, 194, 200, 212, 216, 222, 225]}, "(0, ζ, 0)": {"ζ = 0": [0, 0, 0, 34, 44, 55, 58, 61, 68, 79, 83, 86, 93, 94, 97, 97, 108, 110, 112, 116, 117, 117, 121, 123, 133, 133, 136, 153, 153, 164, 194, 199, 209, 211, 223, 226], "ζ = 1/4*": [37, 40, 55, 55, 59, 67, 68, 77, 78, 82, 86, 86, 88, 91, 93, 103, 103, 105, 116, 117, 119, 121, 123, 128, 129, 133, 135, 148, 159, 167, 201, 201, 205, 206, 222, 223], "ζ = 1/2": [47, 47, 60, 60, 69, 69, 76, 76, 83, 83, 89, 89, 98, 98, 104, 104, 108, 108, 117, 117, 119, 119, 122, 122, 136, 136, 140, 140, 167, 167, 195, 195, 207, 207, 224, 224]}, "(0, 0, ζ)": {"ζ = 0": [0, 0, 0, 34, 44, 55, 58, 61, 68, 79, 83, 86, 93, 94, 97, 97, 108, 110, 112, 116, 117, 117, 121, 123, 133, 133, 136, 153, 153, 164, 194, 199, 209, 211, 223, 226], "ζ = 1/4*": [14, 18, 30, 33, 46, 48, 61, 62, 68, 74, 83, 85, 93, 94, 97, 97, 108, 110, 112, 116, 117, 119, 121, 122, 131, 134, 138, 153, 154, 165, 194, 199, 210, 212, 225, 226], "ζ = 1/2": [22, 27, 34, 36, 47, 55, 58, 62, 68, 72, 80, 82, 93, 94, 96, 97, 109, 110, 112, 117, 117, 120, 122, 124, 127, 134, 139, 153, 154, 165, 195, 198, 212, 212, 227, 227]}}, "density_of_states": {"bin_width_cm-1": 20, "percent_of_modes": [0, 3, 10, 13, 15, 18, 16, 4, 4, 4, 7, 6]}, "mean_frequency_cm-1": 117, "mean_frequency_by_element_cm-1": {"Ba": 82, "Cu": 113, "Cr": 192, "Te": 105}, "debye_temperature_of_the_mean_frequency_K": 225, "widest_gap_cm-1": 25, "branch_groups": [{"branches": 30, "range_cm-1": [0, 169], "kinetic_energy_percent": {"Te": 57, "Ba": 20, "Cu": 20}}, {"branches": 6, "range_cm-1": [194, 228], "kinetic_energy_percent": {"Cr": 86, "Te": 14}}], "zero_point_energy_meV_per_atom": 21.8, "vibrational_free_energy_meV_per_atom": {"50 K": 21, "100 K": 14, "200 K": -13, "298 K": -51, "600 K": -213, "1000 K": -488}, "vibrational_entropy_J_per_K_mol_atoms": {"50 K": 6.8, "100 K": 17.7, "200 K": 32.7, "298 K": 42.2, "600 K": 59.4, "1000 K": 72.1}, "isochoric_heat_capacity_J_per_K_mol_atoms": {"50 K": 11.6, "100 K": 19.4, "200 K": 23.3, "298 K": 24.2, "600 K": 24.7, "1000 K": 24.9}, "isochoric_specific_heat_at_298_K_J_per_g_K": 0.228, "mean_on_site_force_constant_N_per_m": {"Ba": 62, "Cu": 54, "Cr": 119, "Te": 95}, "rms_displacement_along_one_axis_at_298_K_Å": {"Ba": 0.112, "Cu": 0.129, "Cr": 0.094, "Te": 0.102}, "rms_displacement_along_one_axis_at_0_K_Å": {"Ba": 0.041, "Cu": 0.053, "Cr": 0.045, "Te": 0.039}, "rms_displacement_by_axis_at_298_K_Å": {"Ba": {"a": 0.123, "b": 0.093, "c": 0.112}, "Cu": {"a": 0.143, "b": 0.12, "c": 0.126}, "Cr": {"a": 0.098, "b": 0.086, "c": 0.099}, "Te": {"a": 0.109, "b": 0.095, "c": 0.101}}}, "ground_state": {"method": "r²SCAN+rVV10", "program": "dft", "energy_above_hull_meV_per_atom": 42, "magnetic_order": "antiferromagnetic", "kind_of_order_is_decided_in_this_method": false}, "notes_on_the_results": {"notes": ["With so small a gap the electrons are smeared by 0.15 eV, as a metal's are, which can put some of them across it.", "The zone's boundary is listed only where a wave doubles the cell. The softest mode there has 67% of its kinetic energy on Te and 17% on Cu.", "The forces are those of its calculated antiferromagnetic order at 0 K.", "The remaining notes are on the crystal's structure and ground state.", "The magnetic order is undecided, since the lowest states are too close to rank with confidence.", "Calculated moments can open a gap as narrow as this crystal's in one that is really a metal, as r²SCAN's do in TaSe₂, though a real gap may also be wider."]}, "run_times": {"this_property": ["r²SCAN+rVV10 single point, 98 runs (spin-polarised): from 47 s (24 atoms, 96 k-points) to 7.5 min (48 atoms, 48 k-points) on 16 vCPUs, summing to 5.7 h.", "r²SCAN+rVV10 single point, 24 runs (48 atoms, 120 k-points, spin-polarised): 2.8 to 8.7 min each on 32 vCPUs, summing to 2.2 h.", "phonopy, phonon spectrum and thermal properties from given force constants (12 atoms): 2 s on 4 vCPUs (AMD EPYC).", "phonopy, phonon density of states from given force constants (12 atoms): 2 s on 4 vCPUs (AMD EPYC).", "phonopy, phonon dispersion from given force constants (12 atoms): 1 s on 4 vCPUs (AMD EPYC).", "Together these used 162 vCPU-hours."]}}